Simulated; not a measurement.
{"formula": "ZnSbF6", "space_group": "R-3", "property": "plasma frequency and Fermi velocity", "method": {"name": "r²SCAN", "program": "The DFT code and BoltzTraP2 26.3.1", "known_error": "In our tests on 28 metals, its plasma frequencies missed the measured ones by 13% in the median and were mostly too high, most of all in the magnets Fe and FeSn, at 1.7 and 2.6 times the measured."}, "notes": ["BoltzTraP2 interpolated the bands from 336 irreducible k-points. The sums over the Fermi surface are at 300 K, without spin–orbit coupling. The plasma frequency is Drude's, unscreened. All electrons are taken to have one mean free path λ, which isn't calculated. Correlations that make electrons heavier are left out."], "caution": "The crystal's structure or ground state is in some doubt; see the notes after the results.", "values": {"plasma_frequency_eV": 2.1, "rms_fermi_velocity_1e5_m_per_s": 2.85, "resistivity_times_mean_free_path_1e-16_ohm_m2": 32.9, "lowest_plasma_frequency_eV": 1.96, "highest_plasma_frequency_eV": 2.35, "resistivity_times_mean_free_path_along_best_axis_1e-16_ohm_m2": 26.7, "resistivity_times_mean_free_path_along_worst_axis_1e-16_ohm_m2": 37.3}, "structure": {"cell": {"a": 5.318, "c": 14.139}, "sites": [["Zn", "3a", 0, 0, 0], ["Sb", "3b", 0, 0, 0.5], ["F", "18f", -0.0017, 0.3857, 0.2503]], "relaxed_in": "r²SCAN", "starting_structure": "a calculated one from the Alexandria database"}, "ground_state": {"method": "r²SCAN", "program": "dft", "energy_above_hull_meV_per_atom": 126, "magnetic_order": "none"}, "notes_on_the_results": {"notes": ["The plasma frequency is 1.96 eV in the ab plane and 2.35 along c, with a root mean square of 2.10. On their own k-mesh, these sums have 0.30 states per eV and atom at the Fermi level.", "The resistivity times λ is 37.3 × 10⁻¹⁶ Ω m² in the ab plane and 26.7 along c, with a harmonic mean of 32.9.", "The remaining notes are on the crystal's structure and ground state.", "By the formula's charges, its Sb has a partly filled s shell, so in the real crystal those ions may split into two valences and open a gap. In our tests BaBiO₃, SrBiO₃ and BiO₂ were metals with one Bi site, but had gaps in lower forms with two."]}, "run_times": {"this_property": ["r²SCAN single point with band energies (8 atoms, 432 k-points, bands at 125 k-points): 21 s on 4 vCPUs (Intel Xeon).", "r²SCAN single point with band energies, 2 runs (8 atoms, 432 k-points): 8 s (bands at 320 k-points) and 11 s (bands at 336 k-points) on 16 vCPUs (Intel Xeon).", "BoltzTraP2, band interpolation and Boltzmann transport, 2 runs (8 atoms, 1 band): 3 s (125 irreducible k-points) and 3 s (336 irreducible k-points) on 4 vCPUs (AMD EPYC).", "Together these used 6.9 vCPU-minutes."]}}